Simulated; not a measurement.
{"formula": "La3AgN3", "space_group": "P4/mmm", "property": "plasma frequency and Fermi velocity", "method": {"name": "r²SCAN", "program": "The DFT code and BoltzTraP2 26.3.1", "known_error": "In our tests on 28 metals, its plasma frequencies missed the measured ones by 13% in the median and were mostly too high, most of all in the magnets Fe and FeSn, at 1.7 and 2.6 times the measured."}, "notes": ["BoltzTraP2 interpolated the bands from 164 irreducible k-points. The sums over the Fermi surface are at 300 K, without spin–orbit coupling. The plasma frequency is Drude's, unscreened. All electrons are taken to have one mean free path λ, which isn't calculated. Correlations that make electrons heavier are left out."], "structure": {"cell": {"a": 3.763, "c": 9.191}, "sites": [["Ag", "1a", 0, 0, 0], ["La", "1b", 0, 0, 0.5], ["La", "2h", 0.5, 0.5, 0.2231], ["N", "1d", 0.5, 0.5, 0.5], ["N", "2g", 0, 0, 0.2303]], "relaxed_in": "r²SCAN", "starting_structure": "a calculated one from the Alexandria database"}, "values": {"plasma_frequency_eV": 3.05, "rms_fermi_velocity_1e5_m_per_s": 4.56, "resistivity_times_mean_free_path_1e-16_ohm_m2": 27.0, "lowest_plasma_frequency_eV": 2.17, "highest_plasma_frequency_eV": 3.4, "resistivity_times_mean_free_path_along_best_axis_1e-16_ohm_m2": 22.5, "resistivity_times_mean_free_path_along_worst_axis_1e-16_ohm_m2": 44.8}, "ground_state": {"method": "r²SCAN", "program": "dft", "energy_above_hull_meV_per_atom": 101, "magnetic_order": "none"}, "notes_on_the_results": {"notes": ["The plasma frequency is 3.40 eV in the ab plane and 2.17 along c, with a root mean square of 3.05. On their own k-mesh, these sums have 0.32 states per eV and atom at the Fermi level.", "The resistivity times λ is 22.5 × 10⁻¹⁶ Ω m² in the ab plane and 44.8 along c, with a harmonic mean of 27.0."]}, "run_times": {"this_property": ["r²SCAN single point with band energies, 2 runs (7 atoms, 384 k-points): 20 s (bands at 72 k-points) and 22 s (bands at 164 k-points) on 4 vCPUs (Intel Xeon).", "r²SCAN single point with band energies (7 atoms, 384 k-points, bands at 320 k-points): 6 s on 16 vCPUs (AMD EPYC).", "BoltzTraP2, band interpolation and Boltzmann transport, 2 runs (7 atoms, 3 bands): 4 s (72 irreducible k-points) and 5 s (164 irreducible k-points) on 4 vCPUs (AMD EPYC).", "Together these used 5.0 vCPU-minutes."]}}